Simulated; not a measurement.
{"formula": "NiRh7", "space_group": "Fm-3m", "property": "magnetocrystalline anisotropy and orbital moments", "method": {"name": "r²SCAN with spin–orbit coupling, by second variation with a local stand-in for r²SCAN's exchange–correlation kernel in the spins' response", "program": "dft", "known_error": "We haven't tested its orbital moments against measurements."}, "notes": ["Orbital moments are means over a site's atoms, within atomic spheres, in second variation, and positive where parallel to the atom's spin.", "The finest k-mesh has 343 points, with 70 empty bands and a smearing of 0.1 eV.", "An element's sites are numbered as they come in the structure.", "The remaining notes are on the crystal's structure and ground state.", "r²SCAN can give a metal moments that are too large, or that the real one lacks, and can choose the wrong order."], "values": {"anisotropy_constant_MJ_per_m3": null, "spin_magnetisation_T": 0.36, "orbital_moments_μB": {"spins along a": {"Ni": 0.059, "Rh2": 0.017}}}, "structure": {"cell": {"a": 7.553}, "sites": [["Ni", "4a", 0, 0, 0], ["Rh", "4b", 0.5, 0.5, 0.5], ["Rh", "24d", 0, 0.25, 0.25]], "relaxed_in": "r²SCAN", "starting_structure": "a calculated one from the Alexandria database"}, "ground_state": {"method": "r²SCAN", "program": "dft", "energy_above_hull_meV_per_atom": 18, "magnetic_order": "ferromagnetic"}, "notes_on_the_results": {"notes": ["Spin–orbit coupling is added to the collinear state by second variation. In r²SCAN the spin moments within atomic spheres are Ni 1.15, Rh1 0.21, Rh2 0.35 μB.", "The crystal and its order are cubic, so to second order in the coupling no direction is favoured. The fourth-order constant that is left isn't calculated. In a metal it is usually some hundredths of a MJ/m³, but can be much more where an atom has a large orbital moment."]}, "run_times": {"this_property": ["r²SCAN single point with force-theorem magnetic anisotropy (8 atoms, 7×7×7 k-mesh, spin-polarised): 34 s on 4 vCPUs (AMD EPYC)."]}}